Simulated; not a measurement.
{"formula": "C12H24Br2N6S3Zn", "space_group": "R3", "property": "orbital make-up of the electronic states", "method": {"name": "r²SCAN+rVV10, with Löwdin's projections of the states", "program": "our DFT code", "known_error": "In our tests on 61 crystals, our DFT code and VASP agreed within 0.05 eV on a centre and 1 point on a share nine times in ten, but another choice of orbitals often changes a share by 10 to 60% of itself, and typically moves a centre by 0.1 eV, or by 0.3 for an early metal's d and 0.7 for a metal's p."}, "notes": ["Our DFT code projects the states on free atoms' orbitals, made orthogonal by Löwdin's method, and our own script averages over energy, so counts and shares are approximate.", "A shell's centre is the mean energy of the middle 80% of its filled states, over all its element's atoms, and its marks are the means around their 10% and 90% points. Its count includes its share of the bonds, so a formally empty shell has one too.", "What a shell has below the lowest energy that is counted, as in the 2s bands of N, O and F, is left out, so its count can be short.", "In our tests against measurement (in arXiv:1505.05245 and arXiv:2007.11150), r²SCAN put the d states of Zn and Cd 1.6 to 3.2 eV too high.", "Energies are from the valence-band top, and states are counted down to −12 eV, or −17 for Zn 3d. A shell may have gaps between its marks, so its centre is a mean and needn't be a level. Weight in a distant band can pull a mark far out, and the centre too.", "The shares of the highest filled and the lowest empty state are means over any states that are degenerate with them. Those within 0.3 eV can differ, since a flatter band nearby can outweigh that state.", "The rest of the states lies in shells that aren't named, such as most elements' outer s, or in no orbital, as between the atoms. Most metals' empty p shells aren't projected on, so their neighbours' counts and shares take in part of that weight.", "These states are calculated without spin–orbit coupling, which would split Br 4p.", "The remaining notes are on the crystal's structure and ground state.", "In a crystal of molecules, the gap in r²SCAN+rVV10 was typically 35 to 45% narrower than by G₀W₀ in our tests."], "structure": {"cell": {"a": 11.259, "c": 14.097}, "sites": [["N", "9b", 0.0111, 0.7615, 0], ["N", "9b", 0.1045, 0.7318, 0.4121], ["H", "9b", -0.0166, 0.3768, 0.8133], ["H", "9b", 0.0563, 0.6047, 0.1068], ["H", "9b", 0.0541, 0.4628, 0.6448], ["H", "9b", 0.0864, 0.203, 0.2615], ["H", "9b", 0.1673, 0.6895, 0.6236], ["H", "9b", 0.1766, 0.6868, 0.8389], ["H", "9b", 0.1974, 0.752, 0.4366], ["H", "9b", 0.2021, 0.7747, 0.0139], ["Zn", "3a", 0, 0, 0.6179], ["C", "9b", 0.0164, 0.5123, 0.6935], ["C", "9b", 0.0336, 0.6228, 0.3573], ["C", "9b", 0.0394, 0.4846, 0.7939], ["C", "9b", 0.088, 0.8735, 0.1901], ["S", "9b", 0.0904, 0.2322, 0.6478], ["Br", "3a", 0, 0, 0.4414], ["Br", "3a", 0, 0, 0.8695]], "relaxed_in": "r²SCAN+rVV10", "starting_structure": "a measured one from the Crystallography Open Database"}, "values": {"filled_shells": {"N 2p": {"electrons_per_atom": 3.8, "centre_eV": -5.61, "lower_mark_eV": -9.9, "upper_mark_eV": -0.9}, "H 1s": {"electrons_per_atom": 0.6, "centre_eV": -5.88, "lower_mark_eV": -9.4, "upper_mark_eV": -2.6}, "Zn 3d": {"electrons_per_atom": 10.0, "centre_eV": -5.5, "lower_mark_eV": -5.8, "upper_mark_eV": -4.7}, "C 2p": {"electrons_per_atom": 2.7, "centre_eV": -4.59, "lower_mark_eV": -8.1, "upper_mark_eV": -0.8}, "S 3p": {"electrons_per_atom": 4.5, "centre_eV": -1.62, "lower_mark_eV": -5.3, "upper_mark_eV": -0.1}, "Br 4p": {"electrons_per_atom": 5.7, "centre_eV": -0.89, "lower_mark_eV": -2.1, "upper_mark_eV": -0.2}}, "shares_within_0.3_eV_of_the_valence_band_top_percent": {"S 3p": 59, "Br 4p": 20, "N 2p": 14, "C 2p": 4, "H 1s": 1, "Zn 3d": 1, "the rest": 1}, "shares_within_0.3_eV_of_the_conduction_band_bottom_percent": {"C 2p": 46, "N 2p": 27, "S 3p": 7, "H 1s": 3, "Br 4p": 1, "the rest": 16}, "shares_of_the_highest_filled_state_percent": {"S 3p": 52, "Br 4p": 26, "N 2p": 16, "C 2p": 4, "H 1s": 1, "the rest": 1}, "shares_of_the_lowest_empty_state_percent": {"C 2p": 40, "N 2p": 24, "H 1s": 5, "S 3p": 5, "Br 4p": 1, "the rest": 25}}, "ground_state": {"method": "r²SCAN+rVV10", "program": "our DFT code", "energy_above_hull_meV_per_atom": 180, "magnetic_order": "none"}, "run_times": {"this_property": ["Our DFT code, r²SCAN+rVV10 single point with density of states (48 atoms, 3×3×3 k-mesh, 7×7×7 k-mesh for the density of states): 94 s on 16 vCPUs (Intel Xeon)."]}}